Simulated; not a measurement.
{"formula": "TlCaGeCl5", "space_group": "C2/c", "property": "relaxed structure and formation energy", "method": {"name": "r²SCAN+rVV10", "program": "our DFT code"}, "notes": ["A learned potential took the relaxation's first steps, and DFT finished it. No distortion of lower symmetry was looked for, except any that an order of spins or orbitals brings, so the crystal may be unstable against one.", "The values with spin–orbit coupling rest on a further run, with no atom moved. All the others leave it out. In our tests on six compounds, our DFT code and VASP differed by 0.01 eV per atom on average in the coupling's effect on the formation energy.", "The hull is built from a list of measured and predicted phases of these elements, in the same method. Most of those were relaxed by a learned potential and then loosely by DFT, which in a few left the potential's cell as it was.", "Without spin–orbit coupling, which lowers free atoms of Tl, Pb, Bi and Po, the cohesive energy is too high.", "A label such as Cl1 counts that element's sites, in the structure's order.", "The formation energy is relative to hcp Tl, fcc Ca, diamond Ge and Cl₂ molecules.", "Our list of phases has no other structure of this formula, so none was compared.", "Without spin–orbit coupling, the gap in r²SCAN+rVV10 of a halide of Tl or Pb is typically about 10% too narrow.", "With spin–orbit coupling a gap in r²SCAN+rVV10 is usually too narrow, so it needn't be nearer the real one than the gap without."], "structure": {"cell": {"a": 9.734, "b": 10.966, "c": 9.77, "beta": 113.73}, "sites": [["Tl", "4e", 0, 0.0765, 0.25], ["Ca", "4c", 0.25, 0.25, 0], ["Ge", "4e", 0, 0.4912, 0.25], ["Cl", "4e", 0, 0.7947, 0.25], ["Cl", "8f", 0.0297, 0.3411, 0.0871], ["Cl", "8f", 0.2103, 0.018, 0.0798]], "relaxed_in": "r²SCAN+rVV10", "before_relaxation": {"source": "a calculated one from the Alexandria database", "space_group": "C2/c", "cell": {"a": 9.913, "b": 11.268, "c": 10.198, "beta": 114.41}, "sites": [["Tl", "4e", 0, 0.0646, 0.25], ["Ca", "4c", 0.25, 0.25, 0], ["Ge", "4e", 0, 0.482, 0.25], ["Cl", "4e", 0, 0.7828, 0.25], ["Cl", "8f", 0.0391, 0.3339, 0.0981], ["Cl", "8f", 0.2135, 0.023, 0.0763]]}}, "values": {"formation_energy_eV_per_atom": -1.663, "energy_above_hull_meV_per_atom": 78, "cohesive_energy_eV_per_atom": 3.56, "band_gap_eV": 3.87, "gap_is_direct": false, "least_direct_gap_eV": 3.9, "density_g_per_cm3": 3.44, "volume_Å3_per_atom": 29.83, "magnetic_order": "none", "formation_energy_with_spin_orbit_eV_per_atom": -1.639, "band_gap_with_spin_orbit_eV": 3.69, "least_direct_gap_with_spin_orbit_eV": 3.81, "dimensions_of_bonding": 3, "is_polar": false, "nearest_neighbours_Å": {"Ge–Cl": 2.39, "Ca–Cl": 2.71, "Tl–Cl": 3.09}, "neighbours": {"Tl": "7 Cl at 3.09 to 3.38 Å", "Ca": "6 Cl (2 at 2.71, 2 at 2.73 and 2 at 2.79 Å) [CaCl₆ octahedron, angles 80 to 100°]", "Ge": "4 Cl (2 at 2.39 and 2 at 2.65 Å) [GeCl₄, with angles of 92, 93, 96 and 167°]", "Cl1": "2 Ca at 2.71 Å (159° apart) and 1 Tl at 3.09 Å", "Cl2": "1 Ge at 2.39 Å, 1 Ca at 2.79 Å and 1 Tl at 3.38 Å", "Cl3": "1 Ge at 2.65 Å, 1 Ca at 2.73 Å and 2 Tl at 3.18 and 3.22 Å"}, "shortest_distances_of_other_pairs_Å": {"Ca–Ge": 3.89}, "lowest_mixture_of_other_formulas": [{"formula": "TlGeCl3", "space_group": "P2_1/m", "share_of_atoms": 0.625, "formation_energy_eV_per_atom": -1.101, "structure_is_from": "Alexandria"}, {"formula": "CaCl2", "space_group": "Pbca", "share_of_atoms": 0.375, "formation_energy_eV_per_atom": -2.808, "structure_is_by_analogy": true}], "energy_above_that_mixture_meV_per_atom": 78}, "notes_on_the_results": {"notes": ["Through its 7 Cl, Tl shares edges with 2 Tl, 4 Ca and 1 Ge, and corners with 4 Ge. Through its 6 Cl, Ca shares edges with 4 Tl, and corners with 2 Ca (Ca–Cl–Ca 159°) and 4 Ge. Through its 4 Cl, Ge shares an edge with 1 Tl, and corners with 4 Tl and 4 Ca.", "The CaCl₂ in the mixture lies 10 meV per atom below a measured form, which is in space group Pnnm (COD 1011280).", "No moments survive from a start with parallel spins.", "The band gap is indirect, from a point near k = (0.6, 0, −0.51) to a point near k = (0, 0.24, 0). The least direct gap lies at a point near k = (0.43, 0, −0.45). Here k is in the reciprocal axes of the conventional cell."], "on_the_method": {"known_error": "On compounds with a large volume per atom in our tests, it missed measured formation enthalpies by 0.06 eV per atom and volumes by 1.7% on average. Its competing phases and elements may have used any of our builds. Put on one zero, their energies agreed within 0.13 meV per atom in nine of ten, but about one magnetic run in fifty ended in another state."}}, "run_times": {"relaxation_and_ground_state": ["The learned potential PET-MAD, first guess at the structure, which DFT may not use (16 atoms): 18 s on 4 vCPUs (AMD EPYC).", "Our DFT code, r²SCAN+rVV10 single point (16 atoms, 3×3×3 k-mesh, spin-polarised): 11 s on 16 vCPUs (Intel Xeon).", "Our DFT code, r²SCAN+rVV10 single point (16 atoms, 16 k-points): 15 s on 4 vCPUs (Intel Xeon).", "Our DFT code, r²SCAN+rVV10 relaxation, 2 runs (16 atoms): 12 s (100 k-points, 2 steps) and 33 s (3×3×3 k-mesh, 9 steps) on 16 vCPUs (Intel Xeon).", "Our DFT code, r²SCAN+rVV10 single point with band energies, 4 runs (16 atoms, 30 k-points): from 9 s (bands at 15 k-points) to 23 s (bands at 46 k-points) on 16 vCPUs (Intel Xeon), summing to 69 s.", "Our DFT code, r²SCAN+rVV10+SOC single point with band energies, 2 runs (16 atoms, 16 k-points): 21 s (bands at 12 k-points) and 26 s (with a search for the band edges over many further k-points) on 16 vCPUs (Intel Xeon).", "Together these used 48 vCPU-minutes."]}}